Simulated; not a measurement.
{"formula": "MgNiSn", "space_group": "P4/nmm", "property": "relaxed structure and formation energy", "method": {"name": "r²SCAN", "program": "dft", "known_error": "On alloys and other crystals with few anions or none in our tests, it missed measured formation enthalpies by 0.05 eV per atom and volumes by 1.5% on average. Its competing phases and elements may have used any of our builds. Put on one zero, their energies agreed within 0.13 meV per atom in nine of ten, but about one magnetic run in fifty ended in another state."}, "notes": ["A learned potential took the relaxation's first steps, and DFT finished it. No distortion of lower symmetry was looked for, except any that an order of spins or orbitals brings, so the crystal may be unstable against one.", "The values with spin–orbit coupling rest on a further run, with no atom moved. All the others leave it out.", "The hull is built from a list of measured and predicted phases of these elements, in the same method. Most of those were relaxed by a learned potential and then loosely by DFT, which in a few left the potential's cell as it was.", "In our tests the cohesive energies of 22 transition metals missed by 0.4 eV per atom on average, and a compound carries its elements' errors in proportion.", "The states at the Fermi level are averaged over about 0.1 eV.", "The formation energy is relative to hcp Mg, ferromagnetic fcc Ni and grey Sn.", "r²SCAN puts grey tin, the reference for Sn, about 0.1 eV per atom too far below white tin, the metal (against the real difference in Mehl et al., arXiv:2010.07168). So a metal's formation energy can be about 0.1 eV too high for each Sn atom, as our fit to measured intermetallics also finds, with a wide scatter. That changes its energy above the hull only where elemental Sn is a competing phase."], "structure": {"origin_choice": 2, "cell": {"a": 4.229, "c": 6.188}, "sites": [["Mg", "2c", 0.25, 0.25, 0.2794], ["Ni", "2a", 0.75, 0.25, 0], ["Sn", "2c", 0.25, 0.25, 0.7564]], "relaxed_in": "r²SCAN", "before_relaxation": {"source": "a calculated one from the Alexandria database", "space_group": "P4/nmm", "origin_choice": 2, "cell": {"a": 4.285, "c": 6.192}, "sites": [["Mg", "2c", 0.25, 0.25, 0.2761], ["Ni", "2a", 0.75, 0.25, 0], ["Sn", "2c", 0.25, 0.25, 0.7531]]}}, "values": {"formation_energy_eV_per_atom": -0.225, "energy_above_hull_meV_per_atom": 49, "cohesive_energy_eV_per_atom": 3.43, "band_gap_eV": 0.0, "states_at_fermi_level_per_eV_per_atom": 0.57, "unenhanced_sommerfeld_coefficient_mJ_per_K2_per_mol_of_atoms": 1.33, "density_g_per_cm3": 6.05, "volume_Å3_per_atom": 18.45, "magnetic_order": "none", "formation_energy_with_spin_orbit_eV_per_atom": -0.225, "band_gap_with_spin_orbit_eV": 0.0, "states_at_fermi_level_with_spin_orbit_per_eV_per_atom": 0.57, "dimensions_of_bonding": 3, "is_polar": false, "nearest_neighbours_Å": {"Ni–Sn": 2.6, "Mg–Ni": 2.73}, "neighbours": {"Mg": "4 Ni at 2.73 Å and 5 Sn (1 at 2.95 and 4 at 3.00 Å) [1 more Sn at 3.24 Å]", "Ni": "4 Sn at 2.60 Å, 4 Mg at 2.73 Å and 4 Ni at 2.99 Å", "Sn": "4 Ni at 2.60 Å and 5 Mg (1 at 2.95 and 4 at 3.00 Å) [1 more Mg at 3.24 Å]"}, "lowest_mixture_of_other_formulas": [{"formula": "Mg2Ni3Sn2", "space_group": "R3m", "share_of_atoms": 0.5, "formation_energy_eV_per_atom": -0.277, "structure_is_from": "OQMD"}, {"formula": "Mg4Ni5Sn6", "space_group": "R3m", "share_of_atoms": 0.357, "formation_energy_eV_per_atom": -0.243, "structure_is_by_analogy": true}, {"formula": "Mg2Sn", "space_group": "Fm-3m", "share_of_atoms": 0.143, "formation_energy_eV_per_atom": -0.26, "structure_is_from": "the Materials Project"}], "energy_above_that_mixture_meV_per_atom": 37}, "notes_on_the_results": {"notes": ["The crystal lies 49 meV per atom above another structure of this formula, one from Alexandria in space group Pnma. That structure has a formation energy of −0.274 eV per atom and 18.5 Å³ per atom, and is listed with 12 atoms in its primitive cell. On its own mesh of k-points, that structure's gap is zero in r²SCAN.", "No lower state came from starting with parallel or opposed spins."]}, "run_times": {"relaxation_and_ground_state": ["The learned potential PET-OMat, first guess at the structure, which DFT may not use (6 atoms): 10 s on 4 vCPUs (AMD EPYC).", "r²SCAN single point, 12 runs: from 8 s (6 atoms, 288 k-points, light settings) to 24 s (12 atoms, 144 k-points, spin-polarised, light settings) on 4 vCPUs (Intel Xeon), summing to 3.2 min.", "r²SCAN single point (12 atoms, 150 k-points, spin-polarised, light settings): 14 s on 16 vCPUs (Intel Xeon).", "r²SCAN relaxation (6 atoms, 360 k-points, 6 steps): 16 s on 4 vCPUs (Intel Xeon).", "r²SCAN relaxation (6 atoms, 810 k-points, 5 steps): 15 s on 16 vCPUs (Intel Xeon).", "r²SCAN single point with band energies (6 atoms, 392 k-points, bands at 193 k-points): 18 s on 4 vCPUs (Intel Xeon).", "r²SCAN single point with density of states (6 atoms, 245 k-points, 1,960-point k-mesh for the density of states): 18 s on 4 vCPUs (Intel Xeon).", "r²SCAN+SOC single point with density of states (6 atoms, 245 k-points, 1,960-point k-mesh for the density of states): 17 s on 16 vCPUs (Intel Xeon).", "Together these used 29 vCPU-minutes."]}}